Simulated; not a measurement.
{"material": "amorphous Sc₂O₃ on monolayer MoTe₂", "family": "amorphous insulators on monolayer channels", "design": {"channel": "MoTe2", "host": "Sc", "guest": null, "share": 0.3, "nitrogen": 0}, "what": "one periodic stack of amorphous Sc₂O₃ and monolayer MoTe₂, with two interfaces", "formula": "Mo12Sc58H8O91Te24", "method": "A stack is periodic, with one perfect trigonal prismatic sheet of 12 formula units between the two faces of a film of the insulator. The film was melted and quenched alone by the learned potential PET-MAD, with every mass set to 25 u, and four hydrogens on each face, which extra anions balance (two H₂O in an oxide). Restraints kept it within 21 Å, the anions apart, and each hydrogen on an anion near its face. That potential, with D3's dispersion, laid the sheet on the film and set the stack's height. Then r²SCAN+rVV10 relaxed its atoms for up to about eight steps at Γ, and r²SCAN at one other k-point lined up the sheet and the film's middle by the potentials at their atoms. The insulator's edges are medians over 6 cells of the glass alone, which PET-MAD quenched and r²SCAN relaxed. They are from PBE0 with 1/ε∞ of exact exchange, in one snapshot of PET-MAD's zero-point and 300 K vibrations. The sheet is cut from the 2H crystal, as r²SCAN+rVV10 relaxes that. Its edges are the free sheet's in HSE06, each moved as spin–orbit coupling moves r²SCAN's. The code is our DFT code, but for the crystal, the spin–orbit shifts and the glass's ε∞, which are VASP's.", "check_against_measurements": {"summary": "This method failed its check, against 20 barriers for holes by photoemission on MoS₂ and WS₂ of one or more layers. A change of insulator was 1.31 eV off (root mean square), where 0.5 was allowed and predicting no change gives 1.28. The values were 1.0 eV off, and the worst, one each of TiO₂ and ZnO, 2.5 eV. Three changes of channel on silica were 0.95 eV off, against 0.57. Six conduction edges by internal photoemission were from 0.4 eV too low to 1.4 eV too high. These figures are from before hydrogen was tethered to the anions in the melt. The channel's gap, which the barrier for electrons subtracts, is unchecked, as are the density, the permittivity and the bonds.", "properties": {}}, "caveats": ["The barriers rest on the dipoles of the film's faces, which the potential and the assumed amount of hydrogen set, and the standard errors leave that out. The potential feels no long-range field, and nothing keeps a film unpolarised. So a stack's barriers are for the film's middle, between faces whose own can differ by 2 eV. An insulator that is grown on a sheet may meet it quite differently, and its screening of the sheet's gap isn't included.", "A stack has a gap if r²SCAN gives it over 0.3 eV at its one k-point. The others are averaged in, and the mean is unsound if they are the majority.", "By our own rule, a cell is partly crystallised if its cations' strongest Bragg peak is over half a perfect crystal's. Glassy ones have 0.15 to 0.4 of it, and some lie between.", "The hybrid's gaps of these glasses can miss those of real films by about 2 eV either way. Silica's is 9.9 eV against a measured 8.9 (Afanas'ev and Stesmans, 2000).", "The quick quench leaves defects in some films, such as molecules of water, or silicon with under four anions."], "this_stack": {"electron_barrier_ev": 2.308, "hole_barrier_ev": 2.096, "r2scan_gap_at_one_k_point_ev": 1.503}, "mean_of_all_stacks": {"electron_barrier_ev": 2.34, "hole_barrier_ev": 2.064, "percent_with_a_gap": 100.0}, "partly_crystallised": false, "strongest_bragg_peak_of_the_cations": 0.281, "closest_pair_across_without_hydrogen": {"atoms": "Te–O", "angstrom": 3.22}, "hydrogens_on_no_anion": 0, "oxygens_with_two_or_more_hydrogens": 0, "quench_ps": 15.0, "structure_from_learned_potential": {"lattice_angstrom": [[12.271, 0.0, 0.0], [-6.135, 10.627, 0.0], [0.0, 0.0, 22.784]], "sites_fractional": [["Mo", 0.1232, 0.6548, 0.0789], ["Te", 0.7898, 0.319, 0.9994], ["Te", 0.7898, 0.3197, 0.1551], ["Mo", 0.2892, 0.9889, 0.0785], ["Te", 0.9551, 0.6545, 0.0008], ["Te", 0.9531, 0.6525, 0.1565], ["Mo", 0.121, 0.1538, 0.0785], ["Te", 0.7901, 0.8228, 0.0018], ["Te", 0.79, 0.8213, 0.1588], ["Mo", 0.2889, 0.4896, 0.0786], ["Te", 0.9542, 0.1534, 0.0006], ["Te", 0.9575, 0.1556, 0.1593], ["Mo", 0.4563, 0.8217, 0.0794], ["Te", 0.1226, 0.4877, 0.0], ["Te", 0.1235, 0.4893, 0.1588], ["Mo", 0.4546, 0.3215, 0.0774], ["Te", 0.1231, 0.9882, 0.9994], ["Te", 0.1235, 0.9888, 0.1581], ["Mo", 0.6227, 0.6552, 0.0792], ["Te", 0.2876, 0.3223, 0.9994], ["Te", 0.2871, 0.3218, 0.1555], ["Mo", 0.79, 0.9892, 0.0806], ["Te", 0.4563, 0.6554, 0.0002], ["Te", 0.4556, 0.6549, 0.1577], ["Mo", 0.621, 0.1536, 0.078], ["Te", 0.2902, 0.8221, 0.9998], ["Te", 0.2895, 0.8228, 0.1576], ["Mo", 0.7873, 0.4864, 0.0775], ["Te", 0.4551, 0.1547, 0.9987], ["Te", 0.4556, 0.1562, 0.157], ["Mo", 0.9571, 0.8228, 0.0796], ["Te", 0.6217, 0.4885, 0.999], ["Te", 0.621, 0.4865, 0.1562], ["Mo", 0.9584, 0.3216, 0.079], ["Te", 0.6225, 0.9866, 0.0006], ["Te", 0.6223, 0.9891, 0.1583], ["O", 0.8321, 0.3737, 0.583], ["Sc", 0.7838, 0.9638, 0.5563], ["O", 0.6471, 0.6377, 0.7197], ["Sc", 0.5528, 0.9952, 0.4955], ["O", 0.271, 0.4267, 0.4333], ["O", 0.814, 0.3872, 0.8488], ["O", 0.117, 0.3541, 0.5691], ["O", 0.6411, 0.7598, 0.534], ["O", 0.0199, 0.3855, 0.4618], ["O", 0.7209, 0.5216, 0.7962], ["Sc", 0.4465, 0.6988, 0.8336], ["Sc", 0.1947, 0.552, 0.5885], ["O", 0.8711, 0.1531, 0.5442], ["Sc", 0.8314, 0.2323, 0.8455], ["Sc", 0.9714, 0.2039, 0.6177], ["O", 0.5126, 0.5691, 0.8292], ["Sc", 0.3459, 0.4153, 0.8175], ["Sc", 0.4554, 0.5583, 0.6972], ["Sc", 0.9752, 0.8378, 0.6153], ["O", 0.1022, 0.2909, 0.3261], ["O", 0.5229, 0.2354, 0.6031], ["Sc", 0.5551, 0.03, 0.8068], ["O", 0.3006, 0.5484, 0.8661], ["O", 0.5333, 0.0206, 0.4083], ["Sc", 0.0364, 0.8177, 0.3458], ["O", 0.6599, 0.8514, 0.3552], ["Sc", 0.9661, 0.2865, 0.376], ["O", 0.9437, 0.6708, 0.6507], ["Sc", 0.6448, 0.6134, 0.5815], ["O", 0.2748, 0.2494, 0.856], ["Sc", 0.1676, 0.1241, 0.6965], ["O", 0.706, 0.165, 0.6554], ["O", 0.1024, 0.5347, 0.7669], ["Sc", 0.3214, 0.6056, 0.4566], ["O", 0.2908, 0.291, 0.5207], ["O", 0.3956, 0.3829, 0.7355], ["Sc", 0.7758, 0.9602, 0.8237], ["Sc", 0.9403, 0.5774, 0.572], ["O", 0.1993, 0.9392, 0.8269], ["O", 0.1652, 0.3591, 0.7876], ["Sc", 0.3583, 0.8564, 0.3901], ["O", 0.7784, 0.7393, 0.4122], ["Sc", 0.2105, 0.7885, 0.812], ["O", 0.4951, 0.2766, 0.4856], ["O", 0.2126, 0.656, 0.4075], ["O", 0.6452, 0.7948, 0.8656], ["O", 0.6903, 0.0558, 0.8639], ["Sc", 0.2773, 0.3554, 0.6038], ["Sc", 0.7841, 0.7854, 0.3224], ["Sc", 0.7892, 0.5893, 0.4463], ["O", 0.6372, 0.3583, 0.705], ["O", 0.8721, 0.4925, 0.7316], ["O", 0.2374, 0.9083, 0.3665], ["Sc", 0.5474, 0.0773, 0.6156], ["Sc", 0.2598, 0.9424, 0.6825], ["O", 0.4098, 0.3527, 0.2764], ["O", 0.1178, 0.0879, 0.7805], ["O", 0.1796, 0.8888, 0.6042], ["O", 0.8538, 0.4848, 0.4913], ["O", 0.33, 0.1211, 0.7232], ["O", 0.0597, 0.953, 0.4065], ["Sc", 0.1242, 0.4747, 0.8449], ["O", 0.0546, 0.5231, 0.6421], ["Sc", 0.188, 0.5986, 0.3231], ["O", 0.0907, 0.6315, 0.8698], ["Sc", 0.4802, 0.693, 0.3279], ["Sc", 0.0389, 0.9195, 0.4908], ["O", 0.9363, 0.2852, 0.6876], ["O", 0.4794, 0.467, 0.6229], ["O", 0.6094, 0.665, 0.2806], ["O", 0.6511, 0.9363, 0.7532], ["Sc", 0.3575, 0.1569, 0.5447], ["O", 0.3978, 0.8114, 0.4863], ["O", 0.9602, 0.9706, 0.5544], ["O", 0.9581, 0.9224, 0.3073], ["O", 0.2344, 0.784, 0.7222], ["O", 0.9559, 0.7441, 0.5318], ["O", 0.2941, 0.1983, 0.6238], ["O", 0.8224, 0.8484, 0.7695], ["Sc", 0.4446, 0.4134, 0.468], ["O", 0.8668, 0.1091, 0.3388], ["Sc", 0.869, 0.5279, 0.3283], ["O", 0.0725, 0.9339, 0.6938], ["O", 0.6289, 0.524, 0.5036], ["Sc", 0.4836, 0.7581, 0.569], ["Sc", 0.8976, 0.569, 0.8213], ["O", 0.6006, 0.9524, 0.5749], ["Sc", 0.6145, 0.2306, 0.4224], ["O", 0.3535, 0.5773, 0.5397], ["Sc", 0.1201, 0.4116, 0.7106], ["O", 0.4693, 0.4331, 0.3846], ["Sc", 0.3101, 0.1239, 0.8133], ["Sc", 0.8465, 0.2843, 0.5044], ["Sc", 0.6913, 0.6633, 0.8094], ["O", 0.2271, 0.1793, 0.3588], ["O", 0.9504, 0.9971, 0.867], ["O", 0.5358, 0.7419, 0.6522], ["O", 0.6526, 0.1968, 0.509], ["O", 0.7108, 0.4368, 0.3906], ["Sc", 0.0499, 0.6312, 0.7067], ["O", 0.1253, 0.2491, 0.6667], ["Sc", 0.5467, 0.3625, 0.3334], ["O", 0.7136, 0.198, 0.7713], ["O", 0.4799, 0.6657, 0.4162], ["Sc", 0.4597, 0.2975, 0.675], ["O", 0.7082, 0.3939, 0.2823], ["O", 0.4714, 0.1952, 0.369], ["Sc", 0.4059, 0.7925, 0.6963], ["O", 0.8306, 0.0171, 0.6514], ["O", 0.311, 0.5387, 0.3124], ["Sc", 0.0112, 0.8922, 0.789], ["O", 0.4163, 0.0107, 0.5472], ["O", 0.0179, 0.1684, 0.4315], ["O", 0.4031, 0.6605, 0.751], ["Sc", 0.8121, 0.347, 0.6687], ["Sc", 0.7829, 0.1077, 0.7159], ["O", 0.0001, 0.4701, 0.3527], ["Sc", 0.2646, 0.8323, 0.5477], ["O", 0.8584, 0.6762, 0.3056], ["O", 0.7051, 0.9626, 0.4665], ["O", 0.403, 0.8494, 0.822], ["Sc", 0.2854, 0.3682, 0.3437], ["Sc", 0.0725, 0.1914, 0.8338], ["Sc", 0.0335, 0.0949, 0.3537], ["Sc", 0.0311, 0.5545, 0.4432], ["O", 0.2304, 0.0212, 0.4898], ["Sc", 0.7152, 0.0342, 0.3836], ["O", 0.0077, 0.3025, 0.8778], ["Sc", 0.6584, 0.3254, 0.7913], ["Sc", 0.1307, 0.2985, 0.4835], ["O", 0.9617, 0.6562, 0.4021], ["O", 0.1201, 0.6324, 0.528], ["O", 0.0226, 0.7294, 0.7765], ["O", 0.0846, 0.6851, 0.2919], ["Sc", 0.7196, 0.829, 0.6914], ["O", 0.7809, 0.2259, 0.4129], ["Sc", 0.2752, 0.0739, 0.4006], ["O", 0.87, 0.7215, 0.8587], ["O", 0.3249, 0.75, 0.6097], ["O", 0.2755, 0.5006, 0.6579], ["O", 0.3761, 0.7767, 0.3205], ["O", 0.7286, 0.5119, 0.6065], ["O", 0.8969, 0.1333, 0.7913], ["Sc", 0.7581, 0.5573, 0.6951], ["O", 0.4975, 0.1643, 0.8207], ["Sc", 0.6541, 0.3623, 0.5468], ["Sc", 0.6545, 0.7824, 0.4426], ["O", 0.4444, 0.9743, 0.6836], ["O", 0.7859, 0.7666, 0.628], ["H", 0.7056, 0.3644, 0.2429], ["H", 0.0948, 0.7142, 0.2519], ["H", 0.5899, 0.5928, 0.2568], ["H", 0.3639, 0.2709, 0.2584], ["H", 0.9515, 0.9682, 0.9061], ["H", 0.093, 0.6513, 0.9109], ["H", 0.6502, 0.7826, 0.9072], ["H", 0.8768, 0.7427, 0.8997]]}, "structure_after_r2scan": {"lattice_angstrom": [[12.271, 0.0, 0.0], [-6.135, 10.627, 0.0], [0.0, 0.0, 22.784]], "sites_fractional": [["Mo", 0.0792, 0.6108, 0.0808], ["Te", 0.7606, 0.2886, 0.0067], ["Te", 0.76, 0.2894, 0.1494], ["Mo", 0.2603, 0.9749, 0.0799], ["Te", 0.9272, 0.6246, 0.9987], ["Te", 0.923, 0.6212, 0.162], ["Mo", 0.0756, 0.1078, 0.0804], ["Te", 0.7617, 0.7947, 0.0104], ["Te", 0.7624, 0.7944, 0.1532], ["Mo", 0.261, 0.4751, 0.0807], ["Te", 0.9252, 0.1252, 0.9985], ["Te", 0.9279, 0.1262, 0.1642], ["Mo", 0.443, 0.7927, 0.0816], ["Te", 0.0955, 0.4606, 0.9989], ["Te", 0.0949, 0.4601, 0.1637], ["Mo", 0.4407, 0.2921, 0.0789], ["Te", 0.0934, 0.9579, 0.9982], ["Te", 0.0942, 0.9584, 0.1634], ["Mo", 0.5799, 0.6116, 0.0805], ["Te", 0.2573, 0.2918, 0.0077], ["Te", 0.2576, 0.2902, 0.151], ["Mo", 0.76, 0.9764, 0.0816], ["Te", 0.4287, 0.6271, 0.9989], ["Te", 0.4277, 0.625, 0.1631], ["Mo", 0.576, 0.1079, 0.0795], ["Te", 0.2621, 0.7931, 0.0089], ["Te", 0.2605, 0.7936, 0.1525], ["Mo", 0.7593, 0.4713, 0.0783], ["Te", 0.4262, 0.1255, 0.9967], ["Te", 0.4266, 0.127, 0.162], ["Mo", 0.9431, 0.7919, 0.081], ["Te", 0.5927, 0.4595, 0.9966], ["Te", 0.5946, 0.4582, 0.1605], ["Mo", 0.9446, 0.2923, 0.0803], ["Te", 0.5923, 0.9566, 0.9982], ["Te", 0.5928, 0.9598, 0.164], ["O", 0.8402, 0.3777, 0.5828], ["Sc", 0.7924, 0.9754, 0.5551], ["O", 0.6507, 0.6439, 0.7217], ["Sc", 0.5587, 0.0029, 0.4956], ["O", 0.2774, 0.4333, 0.4331], ["O", 0.824, 0.395, 0.8481], ["O", 0.1256, 0.3653, 0.5678], ["O", 0.6517, 0.7689, 0.5352], ["O", 0.0271, 0.3922, 0.4599], ["O", 0.7275, 0.5287, 0.7969], ["Sc", 0.4523, 0.7063, 0.8353], ["Sc", 0.2045, 0.5611, 0.5887], ["O", 0.8821, 0.1636, 0.542], ["Sc", 0.8368, 0.2373, 0.8442], ["Sc", 0.9773, 0.2192, 0.6168], ["O", 0.5182, 0.5762, 0.8322], ["Sc", 0.3511, 0.424, 0.818], ["Sc", 0.4622, 0.5653, 0.6975], ["Sc", 0.9819, 0.8418, 0.6143], ["O", 0.1075, 0.2973, 0.3251], ["O", 0.5281, 0.2404, 0.6029], ["Sc", 0.5603, 0.0379, 0.8033], ["O", 0.3032, 0.5561, 0.866], ["O", 0.5394, 0.0284, 0.408], ["Sc", 0.0421, 0.8221, 0.3455], ["O", 0.6664, 0.8571, 0.3563], ["Sc", 0.9717, 0.2928, 0.3748], ["O", 0.9519, 0.6756, 0.6494], ["Sc", 0.6518, 0.618, 0.5808], ["O", 0.2793, 0.2566, 0.8551], ["Sc", 0.1716, 0.1305, 0.6938], ["O", 0.7125, 0.1702, 0.654], ["O", 0.1054, 0.5406, 0.7672], ["Sc", 0.3285, 0.6122, 0.4572], ["O", 0.2965, 0.2977, 0.5198], ["O", 0.402, 0.3901, 0.7362], ["Sc", 0.7824, 0.9669, 0.8229], ["Sc", 0.9486, 0.5811, 0.5721], ["O", 0.2095, 0.9481, 0.8214], ["O", 0.1706, 0.3671, 0.7878], ["Sc", 0.3646, 0.8633, 0.3904], ["O", 0.7871, 0.747, 0.4135], ["Sc", 0.2169, 0.7938, 0.811], ["O", 0.4993, 0.2808, 0.4847], ["O", 0.2204, 0.6647, 0.408], ["O", 0.6519, 0.8039, 0.8658], ["O", 0.6947, 0.0627, 0.8618], ["Sc", 0.2849, 0.3644, 0.6025], ["Sc", 0.7889, 0.7895, 0.3229], ["Sc", 0.7959, 0.5945, 0.446], ["O", 0.6432, 0.3669, 0.7046], ["O", 0.8761, 0.4994, 0.7311], ["O", 0.2448, 0.9157, 0.3665], ["Sc", 0.5513, 0.0811, 0.6168], ["Sc", 0.2653, 0.9479, 0.6841], ["O", 0.4142, 0.3645, 0.2751], ["O", 0.1252, 0.0966, 0.7781], ["O", 0.189, 0.8967, 0.6052], ["O", 0.8611, 0.4891, 0.4904], ["O", 0.3351, 0.129, 0.7205], ["O", 0.0677, 0.9601, 0.4054], ["Sc", 0.1264, 0.4794, 0.8453], ["O", 0.0634, 0.5305, 0.6416], ["Sc", 0.196, 0.6085, 0.3233], ["O", 0.0972, 0.6391, 0.8699], ["Sc", 0.4874, 0.7004, 0.3293], ["Sc", 0.0434, 0.9216, 0.4892], ["O", 0.9416, 0.2949, 0.6883], ["O", 0.4868, 0.4741, 0.6231], ["O", 0.6129, 0.6667, 0.2826], ["O", 0.6601, 0.9435, 0.7518], ["Sc", 0.3627, 0.1626, 0.5445], ["O", 0.405, 0.8187, 0.4868], ["O", 0.9619, 0.9689, 0.5529], ["O", 0.9625, 0.9261, 0.3072], ["O", 0.2397, 0.7873, 0.7217], ["O", 0.9645, 0.7474, 0.5315], ["O", 0.3, 0.2076, 0.6226], ["O", 0.8292, 0.855, 0.7688], ["Sc", 0.4503, 0.4195, 0.4673], ["O", 0.872, 0.1145, 0.3379], ["Sc", 0.8717, 0.5299, 0.3284], ["O", 0.0772, 0.9388, 0.6934], ["O", 0.6351, 0.5285, 0.5031], ["Sc", 0.4928, 0.7665, 0.5696], ["Sc", 0.9041, 0.577, 0.8221], ["O", 0.6078, 0.9605, 0.5747], ["Sc", 0.6189, 0.2362, 0.4209], ["O", 0.3639, 0.5849, 0.5401], ["Sc", 0.1267, 0.4191, 0.7108], ["O", 0.4751, 0.4387, 0.3839], ["Sc", 0.3171, 0.1341, 0.8102], ["Sc", 0.8528, 0.293, 0.5024], ["Sc", 0.6963, 0.669, 0.8106], ["O", 0.2324, 0.1859, 0.3578], ["O", 0.9581, 0.0039, 0.8649], ["O", 0.5427, 0.749, 0.6529], ["O", 0.6591, 0.2044, 0.5077], ["O", 0.7159, 0.4428, 0.3899], ["Sc", 0.0549, 0.6359, 0.7067], ["O", 0.1306, 0.258, 0.6651], ["Sc", 0.5518, 0.3698, 0.3312], ["O", 0.7216, 0.2069, 0.7691], ["O", 0.4877, 0.672, 0.4176], ["Sc", 0.4655, 0.3049, 0.6748], ["O", 0.7145, 0.3969, 0.2806], ["O", 0.4772, 0.2032, 0.3671], ["Sc", 0.4114, 0.797, 0.6973], ["O", 0.8381, 0.0244, 0.6492], ["O", 0.3174, 0.547, 0.3141], ["Sc", 0.0192, 0.9008, 0.7863], ["O", 0.4231, 0.0175, 0.5471], ["O", 0.0226, 0.1739, 0.4302], ["O", 0.4097, 0.665, 0.7523], ["Sc", 0.8125, 0.3521, 0.669], ["Sc", 0.7914, 0.1148, 0.7148], ["O", 0.0073, 0.4792, 0.352], ["Sc", 0.2716, 0.8386, 0.5476], ["O", 0.8624, 0.6794, 0.3073], ["O", 0.7113, 0.9712, 0.4664], ["O", 0.4097, 0.8558, 0.8197], ["Sc", 0.2904, 0.3752, 0.3434], ["Sc", 0.0798, 0.1983, 0.8331], ["Sc", 0.0389, 0.1003, 0.3528], ["Sc", 0.0394, 0.5624, 0.4426], ["O", 0.2355, 0.0259, 0.4897], ["Sc", 0.72, 0.0405, 0.383], ["O", 0.0126, 0.3044, 0.8779], ["Sc", 0.6671, 0.3347, 0.7907], ["Sc", 0.1356, 0.3043, 0.4826], ["O", 0.9685, 0.6629, 0.4022], ["O", 0.1294, 0.6387, 0.5275], ["O", 0.0281, 0.7357, 0.7758], ["O", 0.0974, 0.6983, 0.2914], ["Sc", 0.7265, 0.8353, 0.6916], ["O", 0.7867, 0.2332, 0.4111], ["Sc", 0.2804, 0.0808, 0.4002], ["O", 0.8757, 0.7287, 0.8592], ["O", 0.3338, 0.7586, 0.61], ["O", 0.2834, 0.509, 0.6582], ["O", 0.3832, 0.7839, 0.3208], ["O", 0.7359, 0.5156, 0.6058], ["O", 0.9036, 0.1398, 0.7901], ["Sc", 0.7662, 0.5692, 0.6937], ["O", 0.5042, 0.1728, 0.8174], ["Sc", 0.6588, 0.3664, 0.5462], ["Sc", 0.6626, 0.7905, 0.4435], ["O", 0.4521, 0.9806, 0.687], ["O", 0.7923, 0.7626, 0.6316], ["H", 0.7157, 0.3497, 0.247], ["H", 0.1309, 0.7439, 0.2551], ["H", 0.5887, 0.5939, 0.2583], ["H", 0.3638, 0.286, 0.2548], ["H", 0.9622, 0.9729, 0.9031], ["H", 0.1045, 0.661, 0.911], ["H", 0.6624, 0.7903, 0.9068], ["H", 0.883, 0.7509, 0.9001]]}, "definitions": "The barrier for holes is the channel's valence edge less the insulator's, and that for electrons is the insulator's conduction edge less the channel's. By our own rule, the glass's valence edge passes over one filled level for every 20 anions, which in oxides usually puts it 0.2 to 0.7 eV under the highest, and with nitrogen can put it further. Its conduction edge passes over up to as many empty levels that are spread over fewer than ten atoms.", "run_times": ["r²SCAN and HSE06 on the channel in our DFT code, 2 runs (3 to 12 atoms): 17 to 235 s each on 16 vCPUs (AMD EPYC, Intel Xeon).", "melt, quench and vibrations of the glass with PET-MAD, 6 runs (105 atoms): 959 to 2,937 s each on 4 vCPUs (AMD EPYC, Intel Xeon).", "r²SCAN relaxation of the glass in our DFT code, 6 runs (105 atoms): 75 to 466 s each on 16 vCPUs (AMD EPYC, Intel Xeon).", "levels of the glass in our DFT code, once with HSE06 and twice with dielectric-dependent PBE0, 6 runs (105 atoms): 253 to 497 s each on 16 vCPUs (AMD EPYC).", "melt and quench of the film with PET-MAD, 16 runs (157 atoms): 1,163 to 3,237 s each on 4 vCPUs (AMD EPYC, Intel Xeon).", "relaxation of the sheet on the film with PET-MAD and D3, 16 runs (193 atoms): 324 to 1,124 s each on 4 vCPUs (AMD EPYC, Intel Xeon).", "r²SCAN+rVV10 relaxation of the stack in our DFT code, 16 runs (193 atoms): 97 to 194 s each on 16 vCPUs (AMD EPYC)."]}